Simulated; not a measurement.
{"fragment": "SiH3", "formula": "SiH3", "covered_by": "CH3*, 8 in the cell, or 6.8 a nm²", "face": "CoSi(100)", "about": "Part of a network of reactions for the thermal atomic layer deposition of CoSi on itself. The slab was cut from the crystal at rev-vdW-DF2's lattice (a = 4.419 Å), and is 7.5 Å thick, with its lowest 50% of atoms held and Co and Si outermost. In rev-vdW-DF2 it had the lowest surface energy, by only 1 to 3%, of 29 endings of 6 low-index faces that aren't polar, each in its smallest cell, at chemical potentials midway between those of the film's equilibria with its two neighbouring solids. In rev-vdW-DF2's tests of this slab with Cl, CO and an adatom, a finer k-mesh than the energies' moved an energy of adsorption by up to 0.008 eV (0.5%), a wider cell (where the site was the same) by 0.005 eV (0.3%), and more held layers by 0.01 eV (0.7%), where the percentages are of those energies' mean size. The clean slab has no moment in rev-vdW-DF2, but r²SCAN+rVV10 has a magnetic state that is 20 meV an atom lower, which isn't used.", "method": "Plane-wave PAW DFT in our DFT code. rev-vdW-DF2 made the structures and vibrations, from starts that learned potentials proposed, and r²SCAN+rVV10, optB88-vdW and RPBE are single points on those structures. optB88-vdW is close kin to rev-vdW-DF2, so their agreement shows little. RPBE has no dispersion, so it binds large fragments too weakly, to the slab and to each other. A star marks what is adsorbed. Energies are electronic, with no zero-point energy unless they say so. PET-MAD ran with D3 dispersion. The slab is Co48Si48, with its lowest 48 atoms held, in a cell of 1.17 nm² by 22.5 Å, with a dipole correction. Its k-mesh is 2×2 shifted for structures and 3×3 for energies, which are extrapolated from a Gaussian smearing of 0.2 eV. Each energy had a search for lower electronic states. rev-vdW-DF2's also tested for a magnet, and the other methods have spin only where it found one. In a bond or a structure the slab's atoms are marked (s) and the layer's (l), and z is from the slab's highest atom under the layer alone. Atoms count as bonded within 1.22 times the sum of their covalent radii plus 0.1 Å, and hollows of different stacking aren't told apart. Wavenumbers are with the slab held still, so by the reduced mass the stretch of a bond to one of its atoms is too low, by up to about half where that atom is much the lighter. The layer is held still too, so the stretch of a heavy atom's bond to one of its light atoms can be several times too low. The layer's copies are spectators, and whatever the equation names is added to them. Every structure has that same count, which stay whole on the slab but are arranged anew, and its energy is taken against the layer alone, as its own search arranged it, which needn't be the lowest way. What is added can squeeze the spectators into the rest of a small cell, which can cost more than on a wide face at this coverage. Only a metal atom that is added, bare or in a complex, may bond to spectators, and not if one of its ligands is their like. Any other bond to one counts as another species, and so as another step. Whether such a layer would form, or last at a process's temperature, isn't tested here.", "the_layer_alone_in_rev-vdW-DF2": {"copies_by_their_bonds": {"C to 1 Co and 1 Si; H to 1 Co": 4, "C to 1 Co": 2, "C to 1 Si": 2}}, "known_errors": ["Against 9 binding energies of H, O and small molecules on Ru, Rh and Ir, derived from measurements, the mean absolute error was 0.33 eV (29% of the mean size) in rev-vdW-DF2, 0.49 (43%) in r²SCAN+rVV10, 0.33 (29%) in optB88-vdW and 0.29 (25%) in RPBE. In rev-vdW-DF2, all of them were too strong. RPBE's error is mostly that of NH₃ and two alkanes, which it binds too weakly or not at all. In rev-vdW-DF2, 7 differences between them of over 0.2 eV (0.61 on average) were 25% off, and 100% had the right sign. So rev-vdW-DF2 missed our pass mark (0.2 eV and 25%, with differences under 50% off and 85% right in sign). Trends between faces are barely tested. No measured case had a halogen, a precursor or a large ligand, or was on Mo or a compound.", "That check is of clean faces. Among spectators only two values were checked, water's binding among O on Ru and CO's barrier to burning among O on Rh (with 0.44 of a layer, against the measured 0.5), and the mean absolute error was 0.18 eV (20% of the mean size) in rev-vdW-DF2, 0.33 (37%) in r²SCAN+rVV10, 0.18 (21%) in optB88-vdW and 0.27 (30%) in RPBE. These are too few for a pass.", "A lower arrangement may exist. A fragment that is no step's reactant has seldom had such a start.", "Of 161 random states and tops on covered faces, a search twice as long from another seed found one lower by over 0.1 eV for 29 (18%), by 1.12 eV at most, and only a higher one for 25. It found one for 1 of the 2 that had none.", "In 14 random cases with no spin in the narrower cells, VASP's r²SCAN+rVV10 gave the saddles' heights over their two ends within 0.008 eV of this program's on average (1.0% of their mean size), and 0.04 eV at worst."], "search": "The learned potential PET-MAD relaxed 68 starts, and then 32 changes to the lowest. Some were set aside, as it bonded to a spectator (5 starts). Another learned potential relaxed the lowest again. DFT relaxed 3 of the proposed structures.", "reaction": "SiH4(g) → SiH3* + 0.5 H2(g)", "its_energy_eV": {"covered": {"rev-vdW-DF2": -0.63, "r²SCAN+rVV10": -0.74, "optB88-vdW": -0.5, "RPBE": 0.19, "range": "0.93 eV, 181% of their mean size (0.24 eV without RPBE)", "signs": "differ, but only by RPBE's"}, "clean": {"rev-vdW-DF2": -1.21, "r²SCAN+rVV10": -1.45, "optB88-vdW": -1.03, "RPBE": -0.65}}, "rise_from_the_clean_face_eV": {"rev-vdW-DF2": 0.58, "r²SCAN+rVV10": 0.71, "optB88-vdW": 0.53, "RPBE": 0.84, "range": "0.31 eV, 47% of their mean size (0.18 eV without RPBE)", "signs": "agree"}, "in_rev-vdW-DF2": {"bonded": "Si to 2 Co and 3 Si; H to 1 Co", "bonded_on_the_clean_face": "Si to 2 Co and 2 Si; H to 1 Co", "bonds_to_the_slab_Å": {"Si1–Co(s)": [2.26, 2.34], "Si1–Si(s)": [2.67, 2.77, 2.91], "H2–Co(s)": [1.58]}, "own_bonds_Å": {"Si1–H2": 1.71, "Si1–H3": 1.49, "Si1–H4": 1.49}, "bader_charge_e": 0.07, "bader_charges_e": {"Si1": 1.8, "H2": -0.45, "H3": -0.63, "H4": -0.65}, "work_function_eV": {"the_layer_alone": 4.32, "with_it": 4.45}, "wavenumbers_cm-1": "210 234 323 481 541 642 704 981 1116 1661 2133 2193", "to_the_nearest_spectators_Å": ["H3–H(l) 1.73", "H4–H(l) 1.83", "H4–H(l) 1.93"], "structure_Å": "Si1 0.00 0.00 1.17; H2 0.03 -1.70 1.29; H3 -0.92 0.31 2.30; H4 1.31 0.31 1.81; Co(s) -0.64 0.75 -0.96; Si(s) 1.55 -0.17 -1.00; Si(s) -2.34 -0.86 -0.04; Si(s) 1.02 2.39 -0.13; Co(s) 0.00 -1.72 -0.29; H(l) -2.44 1.12 2.14; H(l) 2.63 1.51 2.24; H(l) 2.73 -0.94 2.15"}, "run_times": ["a search for a fragment's layers with the learned potential PET-MAD (168 atoms): 8,293 s on 16 vCPUs (AMD EPYC).", "anneals by molecular dynamics, and relaxations with a learned potential, and not DFT (128 atoms): 125 s on one shared H100.", "relaxations with a learned potential, and not DFT, 2 runs (128 to 132 atoms): 2 s each on one shared H100.", "rev-vdW-DF2 relaxation of a slab in our DFT code, 8 runs (128 to 132 atoms): 85 to 455 s each on 16 vCPUs (AMD EPYC, Intel Xeon).", "rev-vdW-DF2 single point on a slab in our DFT code, with a search for lower electronic states, 4 runs (128 to 132 atoms): 31 to 1,154 s each on 16 vCPUs (AMD EPYC, Intel Xeon).", "a search for a fragment's poses with the learned potential PET-MAD (100 atoms): 205 s on 16 vCPUs (AMD EPYC).", "a search for a fragment's poses among spectators with the learned potential PET-MAD (132 atoms): 928 s on 16 vCPUs (Intel Xeon).", "r²SCAN+rVV10 single point on a slab in our DFT code, with a search for lower electronic states, 2 runs (128 to 132 atoms): 147 to 210 s each on 16 vCPUs (AMD EPYC).", "optB88-vdW single point on a slab in our DFT code, with a search for lower electronic states, 2 runs (128 to 132 atoms): 61 to 107 s each on 16 vCPUs (AMD EPYC, Intel Xeon).", "RPBE single point on a slab in our DFT code, with a search for lower electronic states, 2 runs (128 to 132 atoms): 62 to 63 s each on 16 vCPUs (AMD EPYC, Intel Xeon).", "rev-vdW-DF2 force constants of an adsorbate by finite differences in our DFT code (132 atoms): 688 s on 16 vCPUs (Intel Xeon)."]}